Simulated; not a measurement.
{"material": "amorphous Sn₄₀In₃₆Si₂₄ oxide", "nominal_atomic_percent": {"In": 12.77, "O": 64.54, "Si": 8.51, "Sn": 14.18}, "how_its_cells_were_made": "The learned potential PET-MAD-S 1.6 cooled 6 melts of about 99 atoms (starting temperature 3500 to 4300 K) at 77 to 95 K/ps, with its pressure corrected to DFT's, to 45% of their starting temperature, and then to 300 K in a few ps. VASP, in r²SCAN+rVV10 without spin, then relaxed each glass's atoms and volume at 0 K. Springs kept the hot anions from pairing. So fast a quench leaves more disorder than a real glass has, and the composition may really crystallise or unmix.", "cell": "Number 4 of 6. One cell's values scatter about the glass's.", "atoms_in_the_cell": {"In": 12, "O": 64, "Si": 9, "Sn": 14}, "structure": {"method": "A learned potential's quench, last relaxed in r²SCAN+rVV10 by our DFT code.", "cubic_cell_side_angstrom": 10.897, "positions_angstrom": {"In": [[5.38, 2.67, 2.47], [0.27, 5.38, 8.28], [2.02, 9.54, 5.98], [6.9, 0.06, 8.46], [10.68, 6.92, 5.68], [5.11, 6.4, 10.82], [3.29, 4.73, 7.3], [7.93, 8.98, 4.22], [0.92, 0.26, 8.55], [2.91, 7.79, 8.22], [10.43, 10.77, 3.51], [7.43, 8.73, 0.63]], "O": [[3.71, 0.09, 5.53], [2.69, 10.03, 7.99], [1.51, 8.9, 1.38], [5.51, 9.91, 7.26], [8.53, 0.27, 4.35], [3.67, 7.38, 2.0], [1.03, 8.23, 4.72], [10.53, 1.29, 9.88], [9.78, 8.72, 3.18], [2.03, 1.65, 7.28], [8.51, 10.47, 7.41], [5.88, 8.91, 4.72], [6.29, 7.36, 6.77], [0.12, 9.81, 7.16], [7.49, 4.88, 5.03], [4.91, 0.75, 9.29], [8.18, 2.53, 6.01], [6.77, 4.57, 2.54], [10.19, 3.89, 9.21], [6.55, 6.95, 9.4], [10.26, 5.63, 4.05], [1.23, 7.02, 7.28], [5.67, 2.0, 7.28], [4.05, 4.08, 3.0], [10.81, 2.48, 5.6], [6.13, 7.37, 1.38], [7.71, 10.31, 10.29], [6.46, 4.68, 7.76], [7.52, 1.9, 9.44], [0.98, 6.52, 2.11], [0.49, 6.99, 10.04], [9.79, 5.32, 6.69], [7.92, 6.91, 3.38], [2.12, 5.06, 9.08], [6.93, 9.66, 2.46], [9.25, 5.47, 1.12], [3.47, 7.82, 10.15], [3.99, 3.35, 8.77], [7.1, 2.14, 1.32], [1.17, 3.1, 0.18], [3.32, 9.45, 3.51], [2.5, 2.43, 4.72], [9.45, 8.16, 8.57], [5.41, 6.18, 4.02], [4.43, 6.21, 8.15], [4.14, 0.96, 2.37], [2.83, 6.03, 4.47], [8.95, 2.82, 3.59], [9.14, 8.37, 5.95], [1.54, 4.15, 6.52], [0.16, 9.62, 9.96], [9.38, 8.04, 0.44], [9.45, 2.81, 0.57], [2.22, 0.49, 10.47], [4.95, 9.77, 0.67], [4.41, 2.57, 0.28], [1.08, 0.07, 4.84], [1.22, 0.72, 2.37], [4.56, 4.33, 5.62], [9.74, 0.04, 1.4], [6.39, 2.13, 4.33], [6.41, 4.43, 10.62], [3.35, 5.4, 0.51], [3.77, 8.19, 6.29]], "Si": [[8.02, 1.81, 4.48], [10.65, 2.88, 10.32], [10.27, 8.19, 9.99], [9.49, 9.24, 7.29], [6.07, 6.31, 8.0], [4.13, 5.13, 4.18], [1.48, 2.61, 5.96], [6.92, 5.7, 3.71], [5.35, 8.61, 6.23]], "Sn": [[5.04, 8.88, 2.5], [2.26, 7.62, 3.36], [7.93, 4.07, 1.03], [5.84, 2.95, 9.34], [2.86, 3.79, 10.42], [0.76, 10.61, 0.73], [9.85, 6.83, 2.39], [9.59, 4.02, 5.16], [4.06, 0.54, 0.29], [8.45, 1.05, 0.24], [6.36, 3.48, 6.05], [2.73, 0.66, 3.79], [2.08, 7.13, 0.48], [4.03, 0.63, 7.39]]}}, "density": {"method": "The volume that VASP's r²SCAN+rVV10 gave after the learned potential's quench.", "known_error": "It was 4% from the measured density (root mean square) in 45 oxide glasses and dense films.", "g_per_cm3": 5.54}, "thermal_conductivity": {"method": "Calculated by the harmonic theory of Allen and Feldman, in r²SCAN+rVV10 without spin, by our plane-wave PAW DFT code. That relaxed the cell's atoms again at its volume, to 0.003 eV/Å, and found its force constants by perturbation theory, at 500 eV and Γ. They were interpolated to 4×4×4 wavevectors, with the long-ranged forces of the Born charges. A mode's diffusivity sums its couplings to the others by the heat flux, and we gave that sum's delta function a Gaussian's standard deviation of 1.2 meV, which is four spacings of the lower half of the modes. The modes have Bose–Einstein statistics, and the structure is frozen at every temperature. Anharmonicity, the long free paths of sound waves, any electrons' heat and a film's interfaces are left out.", "known_error": "It usually reads low, and it failed its check on films. For about 55 bulk oxide glasses at room temperature, it gave a median 0.8 of the measured value, and 0.65 to 1.1 for eight in ten. About a quarter of those were measured as diffusivities, which we multiplied by our own heat capacities. For 19 oxide and nitride films the median was 0.8 too, but that range was 0.5 to 1.6, and it predicted the changes between one laboratory's films no better than assuming none. In–Zn and In–Ga–Zn oxides read 0.45 to 0.75, and no oxide of Hf or Zr could be checked. Other temperatures are nearly unchecked, and the cold values can be much lower still, as Si₃N₄'s was at 100 K.", "at_300_k_w_per_m_k": 0.6, "along_x_y_and_z_at_300_k_w_per_m_k": [0.618, 0.563, 0.619], "by_temperature_w_per_m_k": {"100 K": 0.345, "150 K": 0.447, "200 K": 0.517, "250 K": 0.565, "300 K": 0.6, "400 K": 0.644, "500 K": 0.669, "600 K": 0.684}}, "dielectric_response": {"method": "Perturbation theory in r²SCAN+rVV10 by our DFT code, on a shifted 2×2×2 mesh, with the ions' part from the harmonic modes at Γ. One soft mode can dominate that part in a cell.", "known_error": "These weren't themselves checked against measurements. In 356 oxide cells both constants were a median 2% above those of a method in VASP, whose static constant erred by about 25% against measured oxides. That one was 1.6 to 1.8 times too high for five of nine films with much La or Zr, and only 0.4 to 0.6 of the four highest measured constants, those of Nb₂O₅, SrTa₂O₆, LaLuO₃ and a bismuth borate.", "electronic_dielectric_constant": 3.67, "static_dielectric_constant": 13.4, "mean_born_charges_e": {"In": 3.24, "O": -1.94, "Si": 3.3, "Sn": 3.97}}, "run_times": ["r²SCAN+rVV10 relaxation, perturbation theory with a field and Allen–Feldman sums in our DFT code (99 atoms): 599 s on 16 vCPUs (AMD EPYC)."]}